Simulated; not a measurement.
{"material": "amorphous Al₆₅La₃₅ oxide", "nominal_atomic_percent": {"Al": 26.0, "La": 14.0, "O": 60.0}, "how_its_cells_were_made": "The learned potential PET-MAD-S 1.6 cooled 6 melts of about 100 atoms (starting temperature 3300 to 3900 K) at 73 to 86 K/ps, with its pressure corrected to DFT's, to 45% of their starting temperature, and then to 300 K in a few ps. VASP, in r²SCAN+rVV10 without spin, then relaxed each glass's atoms and volume at 0 K. Springs kept the hot anions from pairing. So fast a quench leaves more disorder than a real glass has, and the composition may really crystallise or unmix.", "cell": "Number 5 of 6. One cell's values scatter about the glass's.", "atoms_in_the_cell": {"Al": 26, "La": 14, "O": 60}, "structure": {"method": "A learned potential's quench, last relaxed in r²SCAN+rVV10 by our DFT code.", "cubic_cell_side_angstrom": 10.919, "positions_angstrom": {"Al": [[0.17, 0.68, 10.03], [8.0, 0.56, 9.7], [5.56, 0.99, 8.07], [4.4, 10.45, 10.44], [0.48, 8.55, 10.78], [10.65, 7.78, 5.34], [5.65, 2.07, 0.25], [3.75, 1.96, 6.13], [6.36, 3.97, 9.32], [4.96, 4.99, 6.76], [6.24, 6.09, 3.14], [2.79, 8.06, 9.87], [8.05, 8.44, 4.34], [4.92, 6.76, 8.96], [0.99, 7.3, 7.56], [6.78, 9.07, 8.72], [8.44, 2.19, 2.88], [0.84, 1.41, 7.05], [7.56, 4.45, 1.1], [4.47, 7.61, 1.18], [5.55, 10.4, 5.19], [0.12, 2.18, 4.5], [5.55, 2.87, 3.51], [0.94, 2.85, 1.62], [5.33, 7.46, 5.83], [0.48, 4.3, 6.64]], "La": [[2.93, 3.29, 9.18], [2.91, 9.97, 7.49], [8.02, 2.72, 6.26], [8.08, 7.58, 0.48], [3.16, 0.95, 2.49], [3.03, 4.65, 4.17], [10.01, 3.79, 10.13], [2.77, 8.4, 4.11], [9.3, 10.05, 7.05], [9.88, 5.21, 3.66], [1.65, 5.89, 1.07], [8.17, 6.2, 7.16], [10.47, 10.0, 2.56], [6.65, 10.52, 2.28]], "O": [[5.42, 10.28, 8.9], [7.78, 5.39, 2.6], [3.73, 3.68, 6.64], [3.97, 6.83, 10.57], [10.17, 7.62, 7.14], [4.94, 4.93, 8.73], [7.45, 0.84, 7.96], [1.37, 4.7, 10.1], [4.14, 6.19, 5.51], [4.83, 9.37, 0.86], [3.7, 1.32, 7.95], [7.07, 2.22, 4.03], [0.96, 3.67, 5.02], [6.45, 7.32, 4.45], [0.82, 3.0, 7.82], [5.45, 1.94, 2.03], [6.84, 0.75, 0.07], [2.51, 3.55, 2.03], [3.49, 6.87, 2.52], [7.18, 9.97, 4.75], [0.67, 0.22, 8.34], [7.93, 4.07, 8.56], [4.61, 9.05, 5.9], [4.67, 10.49, 3.67], [3.53, 7.69, 8.27], [9.81, 9.29, 4.86], [8.97, 6.97, 4.93], [8.27, 8.7, 2.58], [2.94, 9.83, 9.76], [1.81, 10.03, 3.06], [7.47, 8.69, 7.16], [10.39, 1.28, 5.94], [0.93, 2.0, 0.04], [9.68, 4.53, 6.35], [2.16, 1.09, 5.93], [10.9, 10.18, 0.1], [6.03, 7.02, 1.66], [4.06, 1.18, 0.05], [5.78, 6.63, 7.28], [1.38, 8.47, 6.21], [1.33, 5.69, 7.13], [9.52, 1.42, 9.72], [6.51, 4.36, 6.18], [6.38, 7.6, 9.57], [1.06, 7.97, 9.19], [5.32, 4.6, 3.36], [6.15, 3.86, 0.19], [2.03, 8.16, 0.58], [9.5, 2.92, 4.06], [10.4, 7.49, 0.8], [5.65, 2.37, 9.21], [0.7, 1.64, 2.93], [10.85, 4.29, 1.62], [8.42, 5.41, 10.83], [0.69, 6.91, 4.06], [8.45, 3.01, 1.35], [8.78, 0.54, 2.52], [8.21, 9.7, 9.58], [4.05, 2.4, 4.35], [5.34, 0.9, 6.23]]}}, "density": {"method": "The volume that VASP's r²SCAN+rVV10 gave after the learned potential's quench.", "known_error": "It was 4% from the measured density (root mean square) in 45 oxide glasses and dense films.", "g_per_cm3": 4.6}, "thermal_conductivity": {"method": "Calculated by the harmonic theory of Allen and Feldman, in r²SCAN+rVV10 without spin, by our plane-wave PAW DFT code. That relaxed the cell's atoms again at its volume, to 0.003 eV/Å, and found its force constants by perturbation theory, at 500 eV and Γ. They were interpolated to 4×4×4 wavevectors, with the long-ranged forces of the Born charges. A mode's diffusivity sums its couplings to the others by the heat flux, and we gave that sum's delta function a Gaussian's standard deviation of 1.2 meV, which is four spacings of the lower half of the modes. The modes have Bose–Einstein statistics, and the structure is frozen at every temperature. Anharmonicity, the long free paths of sound waves, any electrons' heat and a film's interfaces are left out.", "known_error": "It usually reads low, and it failed its check on films. For about 55 bulk oxide glasses at room temperature, it gave a median 0.8 of the measured value, and 0.65 to 1.1 for eight in ten. About a quarter of those were measured as diffusivities, which we multiplied by our own heat capacities. For 19 oxide and nitride films the median was 0.8 too, but that range was 0.5 to 1.6, and it predicted the changes between one laboratory's films no better than assuming none. In–Zn and In–Ga–Zn oxides read 0.45 to 0.75, and no oxide of Hf or Zr could be checked. Other temperatures are nearly unchecked, and the cold values can be much lower still, as Si₃N₄'s was at 100 K.", "at_300_k_w_per_m_k": 0.867, "along_x_y_and_z_at_300_k_w_per_m_k": [0.838, 0.883, 0.88], "by_temperature_w_per_m_k": {"100 K": 0.397, "150 K": 0.571, "200 K": 0.702, "250 K": 0.798, "300 K": 0.867, "400 K": 0.956, "500 K": 1.01, "600 K": 1.04}}, "dielectric_response": {"method": "Perturbation theory in r²SCAN+rVV10 by our DFT code, on a shifted 2×2×2 mesh, with the ions' part from the harmonic modes at Γ. One soft mode can dominate that part in a cell.", "known_error": "These weren't themselves checked against measurements. In 356 oxide cells both constants were a median 2% above those of a method in VASP, whose static constant erred by about 25% against measured oxides. That one was 1.6 to 1.8 times too high for five of nine films with much La or Zr, and only 0.4 to 0.6 of the four highest measured constants, those of Nb₂O₅, SrTa₂O₆, LaLuO₃ and a bismuth borate.", "electronic_dielectric_constant": 3.4, "static_dielectric_constant": 16.5, "mean_born_charges_e": {"Al": 2.7, "La": 4.01, "O": -2.1}}, "run_times": ["r²SCAN+rVV10 relaxation, perturbation theory with a field and Allen–Feldman sums in our DFT code (100 atoms): 385 s on 16 vCPUs (AMD EPYC)."]}